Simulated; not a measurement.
{"formula": "Sr3Hf2TiO9", "space_group": "P-3m1", "property": "Seebeck coefficient against doping and temperature", "of": {"carriers": "holes"}, "method": {"name": "Boltzmann equation at a constant relaxation time, on HSE06's bands with spin–orbit coupling, as our own script fitted them to its levels and r²SCAN's", "program": "The DFT code and BoltzTraP2 26.3.1", "known_error": "In our only tests with gaps over 1 eV in r²SCAN, on three oxides and TiCoSb, whose gaps reach 2.2 eV, it fell short of all 14 measured coefficients, typically by a third."}, "notes": ["BoltzTraP2 interpolated the bands from 185 k-points that symmetry leaves distinct, and misses further points near the edges by about 2 meV.", "Each mass is that of one parabolic band with as many holes and the same conductivity or Seebeck coefficient.", "The values without an axis are for grains of all orientations side by side.", "While one sign of carrier conducts, the coefficient depends on how the relaxation time changes with energy, and not on its length. The second set of values has scattering in proportion to the density of states, which in doped crystals missed measurements by more, nearly always falling short, and sometimes had the wrong sign.", "Doping only moves the Fermi level in the static crystal's bands, which is crude at 10²¹ per cm³. Phonon drag and polarons are left out, and whether the crystal can be so doped or so heated isn't calculated.", "The remaining notes are on the crystal's structure and ground state.", "In a wide-gap oxide of Ti, V, Nb, Ta, Mo or W, the gap in r²SCAN is typically 0 to 15% below the measured edge of absorption, by our tests."], "caution": "Some of these results are doubtful; see the notes after them.", "structure": {"cell": {"a": 5.72, "c": 7.015}, "sites": [["Sr", "1a", 0, 0, 0], ["Sr", "2d", "1/3", "2/3", 0.3375], ["Hf", "2d", "1/3", "2/3", 0.8277], ["Ti", "1b", 0, 0, 0.5], ["O", "3e", 0.5, 0, 0], ["O", "6i", 0.162, 0.838, 0.66]], "relaxed_in": "r²SCAN", "starting_structure": "a calculated one from the Alexandria database"}, "values": {"net_doping_per_cm3": [1e+18, 1e+19, 1e+20, 1e+21], "seebeck_coefficient_microvolt_per_K": {"300 K": [721, 523, 327, 148], "600 K": [800, 602, 404, 209], "900 K": [838, 640, 442, 244]}, "seebeck_coefficient_with_scattering_by_density_of_states_microvolt_per_K": {"300 K": [650, 453, 263, 114], "600 K": [764, 566, 369, 186], "900 K": [813, 615, 417, 224]}, "seebeck_coefficient_by_axis_microvolt_per_K": {"a": {"300 K": [722, 524, 328, 149], "600 K": [802, 604, 406, 211], "900 K": [841, 643, 445, 248]}, "c": {"300 K": [719, 521, 326, 147], "600 K": [796, 598, 400, 205], "900 K": [832, 634, 435, 238]}}, "conductivity_over_relaxation_time_1e18_per_ohm_m_s": {"300 K": [0.015, 0.15, 1.5, 15], "600 K": [0.014, 0.14, 1.4, 14], "900 K": [0.013, 0.13, 1.3, 13]}, "conductivity_over_relaxation_time_by_axis_1e18_per_ohm_m_s": {"a": {"300 K": [0.015, 0.15, 1.5, 15], "600 K": [0.014, 0.14, 1.4, 14], "900 K": [0.014, 0.14, 1.4, 14]}, "c": {"300 K": [0.015, 0.15, 1.5, 14], "600 K": [0.014, 0.14, 1.4, 14], "900 K": [0.013, 0.13, 1.3, 13]}}, "fermi_level_below_the_valence_band_top_eV": {"300 K": [-0.14, -0.08, -0.02, 0.06], "600 K": [-0.35, -0.23, -0.11, 0.03], "900 K": [-0.57, -0.39, -0.21, -0.02]}, "conductivity_mass_in_electron_masses": {"300 K": [1.9, 1.9, 1.9, 1.9], "600 K": [2.0, 2.0, 2.0, 2.0], "900 K": [2.1, 2.1, 2.1, 2.1]}, "seebeck_mass_in_electron_masses": {"300 K": [5.8, 5.8, 5.9, 6.0], "600 K": [5.4, 5.4, 5.4, 5.2], "900 K": [4.8, 4.8, 4.8, 4.7]}, "highest_power_factor_over_relaxation_time_1e10_W_per_m_K2_s": {"300 K": 32, "600 K": 61, "900 K": 79}, "doping_at_that_power_factor_per_cm3": {"300 K": 1e+21, "600 K": 1e+21, "900 K": 1e+21}, "seebeck_coefficient_at_that_power_factor_microvolt_per_K": {"300 K": 148, "600 K": 209, "900 K": 244}, "gap_of_these_bands_eV": 4.31}, "ground_state": {"method": "r²SCAN", "program": "dft", "energy_above_hull_meV_per_atom": 31, "magnetic_order": "none"}, "notes_on_the_results": {"notes": ["The bands are r²SCAN's, corrected by a fit to HSE06's own levels at 36 k-points. Near the edges the fit misses a point that is left out of it by about 2 meV, on average.", "The bands have a gap of 4.31 eV, against a gap of 3.19 eV in r²SCAN with spin–orbit coupling.", "Within 0.3 eV of their top, the valence bands have maxima at A (one valley, shared by 2 bands), at A (one valley, 0.02 eV lower) and at Γ (one valley, shared by 2 bands, 0.27 eV lower). Valleys with a barrier of under 15 meV between them count as one.", "The highest power factor is sought among the dopings of 10¹⁷ to 10²¹ per cm³ that give the coefficient the carriers' own sign, and leave the Fermi level within 0.5 eV of the gap. At 300, 600 and 900 K it is still rising at one of those limits."]}, "run_times": {"this_property": ["r²SCAN+SOC single point with band energies, 6 runs (15 atoms, 4×4×4 k-mesh): from 8 s (bands at 11 k-points) to 78 s (bands at 87 k-points) on 16 vCPUs, summing to 3.0 min.", "Gaussian-process model of a hybrid's correction to the bands, 3 runs: 1 to 2 s each on 4 vCPUs (Intel Xeon), summing to 4 s.", "HSE06+SOC single point with band energies, 2 runs (15 atoms, 18 k-points, light settings): 66 s (bands at 12 k-points) and 1.7 min (bands at 18 k-points) on 16 vCPUs (AMD EPYC).", "BoltzTraP2, band interpolation and Boltzmann transport (15 atoms, 15 bands, 185 irreducible k-points): 6 s on 4 vCPUs (Intel Xeon).", "BoltzTraP2, band interpolation and search for valleys (15 atoms, 15 bands, 185 irreducible k-points): 3 s on 4 vCPUs (Intel Xeon).", "Together these used 94 vCPU-minutes."]}}